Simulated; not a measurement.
{"formula": "Tl2TiSb2Se6", "space_group": "C2/m", "property": "orbital make-up of the electronic states", "method": {"name": "r²SCAN+rVV10, with Löwdin's projections of the states", "program": "our DFT code", "known_error": "In our tests on 61 crystals, our DFT code and VASP agreed within 0.05 eV on a centre and 1 point on a share nine times in ten, but another choice of orbitals often changes a share by 10 to 60% of itself, and typically moves a centre by 0.1 eV, or by 0.3 for an early metal's d and 0.7 for a metal's p."}, "notes": ["Our DFT code projects the states on free atoms' orbitals, made orthogonal by Löwdin's method, and our own script averages over energy, so counts and shares are approximate.", "A shell's centre is the mean energy of the middle 80% of its filled states, over all its element's atoms, and its marks are the means around their 10% and 90% points. Its count includes its share of the bonds, so a formally empty shell has one too.", "Energies are from the valence-band top, and states are counted down to −17 eV. A shell may have gaps between its marks, so its centre is a mean and needn't be a level. Weight in a distant band can pull a mark far out, and the centre too.", "The shares of the highest filled and the lowest empty state are means over any states that are degenerate with them. Those within 0.3 eV can differ, since a flatter band nearby can outweigh that state.", "The rest of the states lies in shells that aren't named, such as most elements' outer s, or in no orbital, as between the atoms. Most metals' empty p shells aren't projected on, so their neighbours' counts and shares take in part of that weight.", "These states are calculated without spin–orbit coupling, which would split Sb 5p, Se 4p and Tl 6p.", "The remaining notes are on the crystal's structure and ground state.", "Without spin–orbit coupling, a narrow gap in r²SCAN+rVV10 of a compound of Sb, Te, Hg or Tl can be too wide as well as too narrow."], "values": {"filled_shells": {"Tl 6s": {"electrons_per_atom": 1.9, "centre_eV": -5.18, "lower_mark_eV": -6.6, "upper_mark_eV": -1.5}, "Tl 6p": {"electrons_per_atom": 1.0, "centre_eV": null, "lower_mark_eV": null, "upper_mark_eV": -1.5}, "Ti 3d": {"electrons_per_atom": 2.6, "centre_eV": -2.62, "lower_mark_eV": -6.8, "upper_mark_eV": -0.8}, "Sb 5s": {"electrons_per_atom": 1.9, "centre_eV": -8.67, "lower_mark_eV": -13.2, "upper_mark_eV": -1.1}, "Sb 5p": {"electrons_per_atom": 2.4, "centre_eV": null, "lower_mark_eV": null, "upper_mark_eV": -2.5}, "Se 4p": {"electrons_per_atom": 4.5, "centre_eV": -3.01, "lower_mark_eV": -5.8, "upper_mark_eV": -1.2}}, "shares_within_0.3_eV_of_the_valence_band_top_percent": {"Se 4p": 69, "Sb 5s": 18, "Ti 3d": 6, "Tl 6p": 3, "Sb 5p": 2, "Tl 6s": 1, "the rest": 2}, "shares_within_0.3_eV_of_the_conduction_band_bottom_percent": {"Ti 3d": 78, "Sb 5p": 9, "Se 4p": 7, "Tl 6p": 3, "Sb 5s": 1, "the rest": 3}, "shares_of_the_highest_filled_state_percent": {"Se 4p": 77, "Sb 5s": 19, "Tl 6s": 2, "Tl 6p": 1, "Sb 5p": 1, "the rest": 2}, "shares_of_the_lowest_empty_state_percent": {"Ti 3d": 80, "Sb 5p": 13, "Tl 6p": 2, "Se 4p": 2, "the rest": 3}}, "structure": {"cell": {"a": 6.909, "b": 11.94, "c": 7.91, "beta": 107.87}, "sites": [["Tl", "4g", 0, 0.1717, 0], ["Ti", "2c", 0, 0, 0.5], ["Sb", "4h", 0, 0.3309, 0.5], ["Se", "4i", 0.237, 0, 0.2993], ["Se", "8j", 0.2251, 0.1521, 0.7005]], "relaxed_in": "r²SCAN+rVV10", "starting_structure": "a calculated one from the Alexandria database"}, "ground_state": {"method": "r²SCAN+rVV10", "program": "our DFT code", "energy_above_hull_meV_per_atom": 16, "magnetic_order": "none"}, "notes_on_the_results": {"notes": ["Part of Tl 6p lies far down, among the s bands, which pull its lower mark down to −13.6 eV, and can pull its centre too, which comes out at −5.29 eV, so neither is given as a value.", "Part of Sb 5p lies far down, among the s bands, which pull its lower mark down to −12.1 eV, and can pull its centre too, which comes out at −4.90 eV, so neither is given as a value."]}, "run_times": {"this_property": ["Our DFT code, r²SCAN+rVV10 single point with density of states (11 atoms, 100 k-points, 800-point k-mesh for the density of states): 44 s on 16 vCPUs (Intel Xeon)."]}}